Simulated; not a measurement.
{"formula": "Sr5VN5", "space_group": "Pbcm", "property": "refractive index and optical absorption", "method": {"name": "r²SCAN by independent particles, moved to HSE06's gap, without excitons, local fields, phonons or spin–orbit coupling", "program": "dft", "known_error": "In our tests on 54 crystals with direct gaps over 1.2 eV, it missed the refractive index measured below the gap by 3% on average, while Abbe numbers were about a quarter too high, and absorption near the edge was often only half the measured."}, "notes": ["The onsets share the error of HSE06's gap. In our tests on 150 semiconductors to which it gave 1 to 4 eV, HSE06 missed the measured gap by 0.3 eV on average, and was up to about 1 eV too narrow in ionic ones.", "The remaining notes are on the crystal's structure and ground state.", "The gap in r²SCAN is typically 20 to 30% too narrow, by our tests."], "structure": {"cell": {"a": 6.363, "b": 17.513, "c": 7.157}, "sites": [["Sr", "4c", 0.0497, 0.25, 0], ["Sr", "4d", 0.1906, 0.0805, 0.25], ["Sr", "4d", 0.4897, 0.7365, 0.25], ["Sr", "8e", 0.2812, 0.5716, 0.009], ["V", "4d", 0.2965, 0.4076, 0.25], ["N", "4d", 0.0342, 0.451, 0.25], ["N", "4d", 0.1362, 0.6759, 0.25], ["N", "4d", 0.4841, 0.4852, 0.25], ["N", "8e", 0.3598, 0.1511, 0.5408]], "relaxed_in": "r²SCAN", "starting_structure": "a guess, made by putting other elements into another crystal's structure, and relaxing or resizing it with learned potentials"}, "values": {"refractive_index_at_long_wavelengths": 2.39, "electronic_permittivity": 5.73, "refractive_index_at_589_nm": 2.6, "refractive_index_at_589_nm_by_polarisation": {"along a": 2.58, "along b": 2.63, "along c": 2.58}, "birefringence_at_long_wavelengths": 0.041, "birefringence_at_589_nm": 0.049, "abbe_number": null, "onset_of_direct_absorption_at_1_per_μm_eV": 2.73, "onset_above_band_gap_eV": 0.4, "onset_of_direct_absorption_at_10_per_μm_eV": 3.11, "direct_absorption_at_589_nm_per_μm": 0, "efficiency_of_an_ideal_solar_cell_0.5_μm_thick_by_direct_absorption_percent": 9.3}, "ground_state": {"method": "r²SCAN", "program": "dft", "energy_above_hull_meV_per_atom": 0, "magnetic_order": "none"}, "notes_on_the_results": {"notes": ["Every transition is moved up by 0.53 eV, which makes the least direct gap 2.35 eV, as in HSE06. That is also its band gap, to within 0.02 eV.", "The transition across r²SCAN's least direct gap, at Γ, is weak: its Kane energy 2|p|²/m is 0.13 eV, as a mean over polarisations (0.00 along a, 0.00 along b and 0.38 along c). The first transition at that point whose mean Kane energy is 1 eV or more lies 0.51 eV higher.", "Direct absorption that is under 1 per μm, but can still matter in a thick piece, begins at the least direct gap of 2.35 eV.", "Some polarisation reaches 1 per μm at 2.49 eV, and at 2.88 eV all of them do, a spread of 0.40 eV. By axis, it is first reached at 2.88 eV along a, 2.82 eV along b and 2.49 eV along c.", "Up to 9 eV, the mean ε₂, smoothed by 0.1 eV, has peaks of 6.8 at 3.9 eV and 6.2 at 5.9 eV.", "The mean index rises by 0.2210 from 656 to 486 nm, for an Abbe number of 7.2, which doesn't count, since the crystal absorbs at or near those wavelengths.", "Sunlight (AM1.5G) offers 8.5 mA/cm² above the band gap of 2.33 eV, of which a film 500 nm thick on a mirror, with no reflection at its front, absorbs 5.0. With only the radiative loss of a perfect absorber with that gap, a film's efficiency would be 9.3%."]}, "run_times": {"this_property": ["HSE06 single point with band energies (44 atoms, 12 k-points, bands at 6 k-points): 46 s on 32 vCPUs (AMD EPYC).", "r²SCAN single point with independent-particle optics (44 atoms, 24 k-points, 12-point k-mesh for the optics, 453 bands, k·p interpolation between the k-points): 78 s on 16 vCPUs (AMD EPYC).", "r²SCAN single point with independent-particle optics (44 atoms, 24 k-points, 1 k-point for the optics, 187 empty bands): 41 s on 16 vCPUs (AMD EPYC).", "Together these used 56 vCPU-minutes."]}}